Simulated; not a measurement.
{"formula": "K2ReCl6", "space_group": "Fm-3m", "property": "magnetic ground state among collinear orders", "method": {"name": "r²SCAN+rVV10", "program": "dft", "known_error": "On insulators without a U in our tests, it told rightly whether a magnet has a net moment or is an antiferromagnet in 124 of 135, missed measured ordered moments by 0.4 μB on average, and gave an order to 9 of 22 that really have none. Its competing phases and elements may have used one too. Put on one zero, their energies agreed within 0.13 meV per atom in nine of ten, but about one magnetic run in fifty ended in another state."}, "notes": ["The moments are spins alone, and a site's is that within a sphere whose radius is about 0.4 of its atom's shortest bond. That holds only a third to three quarters of a 4d or 5d ion's spin.", "The values with spin–orbit coupling rest on a further run, with no atom moved and the spins started along c. All the others leave it out.", "Without a U, the gap in r²SCAN+rVV10 of a compound with moments on an open d shell can be several times too narrow.", "The magnetic orders were compared without spin–orbit coupling, which is strong on Re, and can change which is lowest."], "caution": "Some of these results are doubtful; see the notes after them.", "values": {"magnetic_order": "antiferromagnetic", "kind_of_order_is_decided_in_this_method": true, "net_moment_μB_per_formula_unit": 0.0, "site_moments_μB": {"Re": [1.81, -1.81], "Cl": [0.05, -0.05]}, "with_spin_orbit": {"sizes_of_spin_moments_μB": {"Re": 1.77}}, "without_it_on_the_same_k_points": {"sizes_of_spin_moments_μB": {"Re": 1.81}}, "list_of_orders": [{"order": "the ground state's order (spins opposed in 2/3 of the Re–Re pairs at 6.88 Å)", "energy_meV_per_magnetic_atom": -18.2}, {"order": "spins opposed in half of the Re–Re pairs at 6.88 Å", "energy_meV_per_magnetic_atom": -13.8}, {"order": "parallel spins", "energy_meV_per_magnetic_atom": 0}, {"order": "no moments", "energy_meV_per_magnetic_atom": 1345}]}, "structure": {"cell": {"a": 9.73}, "sites": [["K", "8c", 0.25, 0.25, 0.25], ["Re", "4a", 0, 0, 0], ["Cl", "24e", 0.2424, 0, 0]], "relaxed_in": "r²SCAN+rVV10", "starting_structure": "a measured one from the Crystallography Open Database"}, "ground_state": {"method": "r²SCAN+rVV10", "program": "dft", "energy_above_hull_meV_per_atom": 0}, "notes_on_the_results": {"notes": ["By their coarse meshes of k-points, the list's energies can be several meV off.", "Spins are opposed in 2/3 of the Re–Re pairs at 6.88 Å and in none at 9.73 Å. The spins form alternating (100) layers, 4.9 Å apart. With its spins parallel, the net moment is 3.00 μB per formula unit, which counts the spin outside the spheres too.", "This is the lowest state found from four collinear starts. The list's distances and energies, per Re, are from rougher runs with fewer k-points, on the structure relaxed from parallel spins. With the full k-points, and relaxed only where that promised a gain, this state lies 18.1 meV per Re below parallel spins. Relaxing this order promised next to no gain, so its structure is the one to which the parallel start relaxed. In the list, the state at +1345 is a metal."]}}